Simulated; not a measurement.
{"film": "amorphous In–Ga–Zn oxide (In:Ga:Zn = 2:1:3)", "defect": "one added H", "method": "Plane-wave PAW DFT in VASP 6.6.1, with the potentials In_d, Ga_d_GW, Zn, O and H, at 450 eV, in a periodic amorphous cell of about 72 metal atoms, made self-consistent at the one k-point (¼, ¼, ¼). Each run begins with a rough one in PBEsol, which in a charged cell gives a BRMIX warning, as it starts from neutral atoms. Every run is a single point at a structure that r²SCAN relaxed in our DFT code, in a cell that a learned potential had quenched. A defect's structure is a minimum from a search about one site. It needn't be the lowest there, nor its charge the stable one. The cell has one defect for about 100 O, and a uniform background cancels any charge. Its O are matched to the perfect film's by the least movement, which also names any vacant site, and a distance from the defect is from the nearest of that site and its H. r²SCAN and LAK are meta-GGAs, and HSE06 is a screened hybrid. A shift is a core electron's binding energy, as XPS sees it, less its element's mean in the perfect cell. An initial-state shift has no hole, and is that of the depth of r²SCAN's 1s level, for the metals too. A shift with the hole comes from the cost in total energy of taking an electron from one atom's O 1s, In 3d, Ga 2p or Zn 2p shell and out of the cell, while the valence electrons relax, without spin, and the atoms and the other core electrons are held. That cost less the 1s level's depth is set against its mean over eight O, or two atoms of that metal, drawn at random from the perfect cell, and the difference is added to the initial-state shift. A defect's cell is aligned with the perfect one on the levels of the half of the atoms that lie furthest from the defect. The atoms described are any hydroxyl's O, the nearest metal to any H on metal and, where electrons are trapped, the nearby metal or pair of metals whose spheres gain most s electrons in r²SCAN. Beside an H, those must also match the metals that hold the electrons in our DFT code. If that leaves no O or no metal, the most changed one is added, which is that within 4 Å whose 1s level the defect moves most, up or down. In, Ga and Zn count as bonded to O within 2.65, 2.35 and 2.5 Å, and to H within 2.45, 2.2 and 2.25, and H to O within 1.3.", "film's_making": "The film is modelled by 7 cubic, periodic and stoichiometric cells of 162 atoms, with no surface and no hydrogen of their own. A learned potential cooled each from a melt, at 10 K/ps from 1,900 to 700 K, at no pressure. 3 more of this film's cells were dropped for beginning to crystallise. r²SCAN relaxed the cells to zero pressure, though a cube keeps a shear stress of about 1 GPa, and aged them: it put a vacancy (neutral, and +2) or a proton at each O, or a hydride beside each metal atom, relaxed, undid that and relaxed again, and kept any form that was over 0.04 eV lower with no O–O or metal–metal bond. A wider search can still find lower ones. A sputtered or ALD film isn't made so, and its structure may differ.", "known_errors": "An initial-state shift can have the wrong sign beside a defect: in our first 450 or so defects, r²SCAN's hole added 0.4 to 1.0 eV at a hydroxyl, and took 0.3 to 1.0 eV from a metal with trapped electrons, 0.2 ± 0.1 from a hydride's metal and 0.1 ± 0.2 from an O beside a vacancy. Beside a charged defect that was alone, with no free carriers, the shifts would be roughly 0.2 eV higher for each positive charge and lower for each negative one, which can be 100% of them, and that isn't added. The few drawn atoms leave the zero of the shifts with a hole unsure by about 0.04 eV, or 8% of a shift of 0.5 eV. In five defects' cells, a cutoff of 600 eV or four k-points moved r²SCAN's shifts by at most 0.01 eV, or 2% of their mean size. Between gases, such shifts were within about 5% of those of PySCF with all electrons, though each metal had only two or three gases. No larger cell was tried, and no second code has repeated a film.", "lab_check": "Against hydroxyls' measured O 1s shifts in eight crystalline hydroxides and oxyhydroxides, r²SCAN's were 14% (0.16 eV) off on average, mostly too small, which passes our bar of 25%. LAK's and HSE06's were 12% off. In amorphous InGaZnO₄, ZnGa₂O₄ and ZnAl₂O₄, seven separations of O 1s from a metal's line, less the same in that metal's own oxide, were 92% (0.23 eV) off in r²SCAN, which misses that bar, though the sources themselves scatter by 0.1 to 0.3 eV. The shifts of metal–metal bonds in GaSe and InSe had the right sign and were 33% too small, but are too few for a test. No shift at a vacancy or a hydride was checked.", "series": "XPS shifts: added H atoms in amorphous In–Ga–Zn oxide (In:Ga:Zn = 2:1:3)", "cell": {"name": "cell 2, site 161, from a later search", "atoms_with_no_defect": "In24 Ga12 Zn36 O90", "side_Å": 12.63, "film's_density_g/cm³": 6.06}, "charge": "−1", "hydrogen_is": "H on metal", "atoms_within_4_Å_of_the_defect_or_described_below,_by_their_numbers_in_this_cell,_xyz_in_Å": "H 162: 0.00 0.00 0.00; Zn 56: -0.95 -1.36 -0.54; In 18: 0.27 1.76 -0.59; O 104: 0.43 -2.54 -1.33; O 147: -2.01 -0.50 -2.03; Zn 40: 2.10 -1.92 -0.74; O 157: -2.76 0.36 0.97; O 117: 1.97 1.27 -1.81; O 122: -0.44 -1.21 2.80; O 107: -1.72 2.54 -0.46; O 116: 3.09 0.51 0.98; O 124: -2.27 -2.32 0.52; O 161: -0.39 1.96 -2.68; Zn 44: 0.76 -2.54 2.11; Ga 34: -0.94 0.33 -3.32; O 145: -0.68 2.46 2.45; In 2: -3.39 0.86 -0.96; O 148: 1.43 3.38 0.07; In 20: -2.52 -1.18 2.40; O 141: 2.41 -2.62 1.08; In 22: -2.59 2.34 1.49; In 7: -0.37 0.72 3.84; O 142: 0.36 -0.80 -3.89", "about_this_form": ["This form came from a search for H on metal, which usually isn't the lowest at this charge: in r²SCAN a hydroxyl beside a metal–metal bond is often lower.", "The film doesn't go back once this defect is undone, so its changes include a lasting rearrangement."], "atoms": [{"line": "O 1s of atom 157", "is": "the most changed O within 4 Å", "neighbours_(and_how_many_O_each_metal_has)": "In at 2.05 Å (5 O), In at 2.09 Å (6 O), In at 2.11 Å (6 O)", "from_the_defect_Å": 2.95, "in_the_perfect_film": "In at 2.09 Å (5 O), Zn at 2.10 Å (4 O), In at 2.15 Å (5 O), In at 2.26 Å (6 O)", "moved_from_there_Å": 0.27, "initial-state_shift_in_r²SCAN_eV": -0.76, "of_which_the_change_from_the_perfect_film_eV": -0.66, "shift_with_the_hole_eV": {"r²SCAN": -0.79, "LAK": -0.79, "HSE06": -0.78}}, {"line": "Zn 2p of atom 56", "is": "the nearest metal to an H on metal", "neighbours": "O at 1.95, 1.98 and 2.02 Å; H at 1.75 Å; nearest metal Zn at 3.11 Å", "from_the_defect_Å": 1.75, "in_the_perfect_film": "O at 1.84, 1.91, 2.04 and 2.10 Å; nearest metal In at 2.95 Å", "moved_from_there_Å": 0.6, "initial-state_shift_in_r²SCAN_eV": 0.83, "of_which_the_change_from_the_perfect_film_eV": 0.52, "shift_with_the_hole_eV": {"r²SCAN": 0.65, "LAK": 0.64, "HSE06": 0.66}}], "other_atoms_within_4_Å": {"columns": "the atom (and its neighbours), its distance from the defect in Å, its initial-state shift in r²SCAN, and the change in that from the perfect film, in eV", "rows": ["In 18 (4 O and 1 H, was 5 O) 1.88 0.23 0.30", "O 104 (In2Zn2, was InZn2) 2.90 0.34 0.44", "O 147 (InGaZn2) 2.90 0.72 0.09", "Zn 40 (3 O, was 4 O) 2.94 0.56 0.65", "O 117 (In2Ga) 2.96 -0.46 0.16", "O 122 (In2Zn, was In3Zn) 3.09 -0.25 -0.21", "O 107 (In3Zn, was In2Zn2) 3.10 -0.47 -0.11", "O 116 (InZn2, was InZn3) 3.28 -0.93 -0.25", "O 124 (InZn3) 3.29 0.17 -0.12", "O 161 (InGa2Zn) 3.34 0.23 -0.05", "Zn 44 (4 O) 3.39 0.22 0.01", "Ga 34 (4 O) 3.47 0.12 -0.03", "O 145 (In2GaZn) 3.54 -0.25 0.00", "In 2 (6 O, was 5 O) 3.62 -0.02 -0.34", "O 148 (In2Zn) 3.67 -0.15 0.02", "In 20 (6 O) 3.67 -0.41 -0.34", "O 141 (InZn3) 3.72 0.19 0.13", "In 22 (5 O) 3.79 -0.18 -0.09", "In 7 (6 O) 3.93 -0.39 -0.16", "O 142 (InGaZn) 3.99 0.05 -0.14"]}, "initial-state_shifts_in_r²SCAN_of_the_cell's_90_O": {"mean_change_from_the_perfect_film_of_the_13_within_4_Å_eV": -0.05, "greatest_eV": {"here": 0.78, "at_the_same_sites_in_the_perfect_film": 0.79}, "number_over_+0.8_eV": {"here": 0, "at_the_same_sites_in_the_perfect_film": 0}}, "rough_addition_to_the_shifts_beside_the_defect_if_it_were_alone,_with_no_background_or_free_carriers,_as_a_point_charge_in_the_film's_calculated_static_permittivity_eV": -0.18, "mean_seconds_for_one_hole_on_16_vCPUs,_with_the_last_two_starting_from_r²SCAN's_orbitals": {"the start in PBEsol": 220, "r²SCAN": 384, "LAK": 510, "HSE06": 2736}, "run_times": ["r²SCAN ground state, with core levels and field gradients, in VASP, 2 runs (162 to 163 atoms): 532 to 1,687 s each on 16 vCPUs (AMD EPYC, Intel Xeon).", "single points with a core hole in r²SCAN, then LAK, then HSE06, in VASP, 2 runs (163 atoms): 3,172 to 4,532 s each on 16 vCPUs (AMD EPYC, Intel Xeon).", "LAK ground state, with core levels and field gradients, in VASP (163 atoms): 512 s on 16 vCPUs (AMD EPYC).", "HSE06 ground state, with core levels and field gradients, in VASP (163 atoms): 2,515 s on 16 vCPUs (AMD EPYC)."]}